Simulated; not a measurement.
{"guest": "O", "face": "Pd(111)", "about": "O on the face and between the atoms under it. That bears on whether it gathers at the face of a growing film of Pd, or is buried in it.", "coverage": "1 O atom in the cell, or 1.7 on each nm²", "method": "Plane-wave PAW DFT in VASP 6.6.1, with its usual datasets at 450 eV. rev-vdW-DF2 made the structures, from the proposals of the learned potential PET-MAD. RPBE, BEEF-vdW and r²SCAN+rVV10 are single points on those, with all lengths scaled to each one's own lattice. The face is an ideal one, in a small cell with no other defect, and energies are electronic unless they say otherwise. The slab is Pd54, 11.3 Å thick with its lowest 18 atoms held, in a cell of 0.60 nm² by 24.8 Å. Its k-mesh is 3×3 for structures and 4×4 shifted for energies, which are extrapolated from a Gaussian smearing of 0.2 eV, and have a dipole correction. The slab's runs have no spin, and each state was tested for a magnet from one start in rev-vdW-DF2. Against rev-vdW-DF2's, lengths are +1.8% in RPBE, +1.8% in BEEF-vdW, -0.3% in r²SCAN+rVV10. A depth is measured from the surface that a ball of radius 4 Å traces as it rolls over the film's nuclei. An atom is on the face where that is negative, shallow down to 2.15 Å, and deep from there to 4.3 Å.", "search": "PET-MAD relaxed 84 starts of the atom, on the face and under it, and found 8 minima that leave the other atoms on their sites. DFT relaxed the lowest few of each zone, and also started in up to three shallow holes where PET-MAD has no minimum. A zone's state is the lowest that ended there. Any structure in which whole planes of the film had slid was set aside, even if lower, since these values are for the unfaulted film. PET-MAD then tried 10 bands between near minima, and 48 pushes of the atom. A top is the highest saddle that DFT converged on the lowest route that was found between two states, and was followed down on both sides. A route may begin at any site on the face whose depth is less than −0.8 Å, since moves along the face are taken to be easier. A lower state or route may exist, and a hop this near the face needn't have the bulk's barrier. Last, as a test, each buried state with a film atom over 0.6 Å off its clean site was shaken at random, by about 0.08 Å an atom, and relaxed again. One such shake can miss an unstable state.", "known_errors": ["Our check against measurements, mostly quoted ones, had only lone atoms in pure metals, with no halogen and only two on a lattice site. It added the interstitials' zero-point energies. For the deepest H's energy against the enthalpy of solution in the bulk, in 14 cases (H), rev-vdW-DF2 was off by a mean 0.11 eV (24% of their mean size), and by 21% in the changes between them, which met our mark. The first figure is 42% in RPBE, 52% in BEEF-vdW and 23% in r²SCAN+rVV10. For the face's state against the deepest, beside the enthalpy of segregation, in 15 cases (C, S, Si and H), rev-vdW-DF2 was off by a mean 0.29 eV (23% of their mean size), and by 56% in the changes between them, which missed our mark. The first figure is 25% in RPBE, 25% in BEEF-vdW and 30% in r²SCAN+rVV10. Those on a lattice site were off by 0.70 eV (50%) and 0.75 eV (79%), against measurements that we had marked beforehand as weak.", "For the barriers against measured ones, most of which are of diffusion in the bulk and were set beside the inner hop's, in 15 cases (C, H, N and O), rev-vdW-DF2 was off by a mean 0.24 eV (18% of their mean size), and by 34% in the changes between them, which missed our mark. The first figure is 17% in RPBE, 19% in BEEF-vdW and 19% in r²SCAN+rVV10.", "In random samples, the differences between a case's states and tops moved by a mean 0.01 eV (1% of their mean size) and at most 0.10 eV, in 174 cases, with two more k-points each way in rev-vdW-DF2. Lone atoms' formation energies then moved by a mean 0.01 eV (1% of their mean size) and at most 0.14 eV, in 171 cases. The Bader charges' grid wasn't tested.", "Our DFT code, a second code with its own datasets, differed on the energies between states and tops by a mean 0.02 eV (1% of their mean size) and at most 0.14 eV, in 122 cases, and in r²SCAN+rVV10 by a mean 0.02 eV (1% of their mean size) and at most 0.15 eV, in 122 cases. It didn't repeat the formation energies.", "On lattice sites, a larger slab moved those differences in rev-vdW-DF2 by a mean 0.11 eV (13% of their mean size) and at most 0.53 eV, in 18 cases, and the formation energies by a mean 0.09 eV (5% of their mean size) and at most 0.59 eV, in 20 cases.", "Between the atoms, a larger slab moved those differences in rev-vdW-DF2 by a mean 0.08 eV (4% of their mean size) and at most 0.37 eV, in 9 cases, and the formation energies by a mean 0.05 eV (4% of their mean size) and at most 0.20 eV, in 9 cases.", "With three times the starts, on the same potential, 1 of 119 states and 1 of 15 tops were new or over 0.05 eV lower."], "states": {"on the face": {"formation_energy_eV": {"from": "H2O less H2, in the gas", "rev-vdW-DF2": 0.91, "RPBE": 1.29, "BEEF-vdW": 1.15, "r²SCAN+rVV10": 0.88, "range": "0.41 eV, 39% of their mean size", "signs": "agree"}, "in_rev-vdW-DF2": {"depth_Å": -1.46, "height_over_the_clean_face's_outermost_atoms_Å": 1.16, "nearest_neighbours_Å": {"Pd": [1.99, 1.99, 1.99]}, "bader_charge_e": -0.65, "largest_move_of_a_film_atom_Å": 0.07, "strain_energy_of_the_film_without_its_guests_on_the_structures_mesh_eV": 0.1, "wavenumbers_cm-1": "367 370 427", "it_and_its_neighbours_Å": "O 0.00 0.00 1.16; Pd 1.43 0.83 0.04; Pd 0.00 -1.65 0.04; Pd -1.43 0.83 0.04"}}, "shallow": {"formation_energy_eV": {"from": "H2O less H2, in the gas", "rev-vdW-DF2": 2.9, "RPBE": 3.22, "BEEF-vdW": 2.87, "r²SCAN+rVV10": 2.88, "range": "0.35 eV, 12% of their mean size", "signs": "agree"}, "energy_over_that_on_the_face_eV": {"rev-vdW-DF2": 2.0, "RPBE": 1.93, "BEEF-vdW": 1.72, "r²SCAN+rVV10": 2.0, "range": "0.28 eV, 15% of their mean size", "signs": "agree"}, "in_rev-vdW-DF2": {"depth_Å": 1.68, "height_over_the_clean_face's_outermost_atoms_Å": -1.27, "nearest_neighbours_Å": {"Pd": [1.97, 1.99, 1.99, 1.99]}, "bader_charge_e": -0.67, "largest_move_of_a_film_atom_Å": 0.71, "strain_energy_of_the_film_without_its_guests_on_the_structures_mesh_eV": 1.0, "wavenumbers_cm-1": "417 418 473", "it_and_its_neighbours_Å": "O 0.00 0.00 -1.27; Pd 0.00 0.00 0.71; Pd 1.49 0.86 -2.28; Pd -1.49 0.86 -2.28; Pd 0.00 -1.72 -2.27"}}, "deep": {"formation_energy_eV": {"from": "H2O less H2, in the gas", "rev-vdW-DF2": 2.99, "RPBE": 3.26, "BEEF-vdW": 2.96, "r²SCAN+rVV10": 2.93, "range": "0.33 eV, 11% of their mean size", "signs": "agree"}, "energy_over_that_on_the_face_eV": {"rev-vdW-DF2": 2.08, "RPBE": 1.98, "BEEF-vdW": 1.81, "r²SCAN+rVV10": 2.06, "range": "0.27 eV, 14% of their mean size", "signs": "agree"}, "in_rev-vdW-DF2": {"depth_Å": 3.69, "height_over_the_clean_face's_outermost_atoms_Å": -3.72, "nearest_neighbours_Å": {"Pd": [1.95, 1.95, 1.95, 1.96]}, "bader_charge_e": -0.69, "largest_move_of_a_film_atom_Å": 0.5, "strain_energy_of_the_film_without_its_guests_on_the_structures_mesh_eV": 1.16, "wavenumbers_cm-1": "503 504 516", "it_and_its_neighbours_Å": "O 0.00 0.00 -3.72; Pd 1.53 0.88 -4.54; Pd -1.53 0.88 -4.54; Pd 0.00 -1.77 -4.54; Pd 0.00 0.00 -1.76"}}}, "barriers": {"rates": "By transition-state theory for one atom, at kT/h over the highest in free energy of the top and the two states, with no tunnelling or count of equivalent paths. Only that atom vibrates, harmonically and as in rev-vdW-DF2, with modes under 50 cm⁻¹ raised to that. At a top it has the two modes across its own motion.", "°C": [200, 300, 400], "from the face to the shallow state": {"route": "PET-MAD's route has 1 saddle.", "inward": {"barrier_eV": {"rev-vdW-DF2": 2.29, "RPBE": 2.23, "BEEF-vdW": 1.98, "r²SCAN+rVV10": 2.33, "range": "0.35 eV, 16% of their mean size"}, "rev-vdW-DF2_zero_point_change_to_the_top_eV": -0.02, "rev-vdW-DF2_prefactor_at_300_°C_per_s": "7.4e+12", "log10_rate_constant_per_s": {"rev-vdW-DF2": [-11.3, -7.1, -4.1], "RPBE": [-10.7, -6.6, -3.6], "BEEF-vdW": [-8.0, -4.3, -1.7], "r²SCAN+rVV10": [-11.7, -7.4, -4.4], "range": [3.7, 3.1, 2.7]}}, "outward": {"barrier_eV": {"rev-vdW-DF2": 0.3, "RPBE": 0.3, "BEEF-vdW": 0.26, "r²SCAN+rVV10": 0.33, "range": "0.07 eV, 24% of their mean size"}, "rev-vdW-DF2_zero_point_change_to_the_top_eV": -0.03, "rev-vdW-DF2_prefactor_at_300_°C_per_s": "9.1e+12", "log10_rate_constant_per_s": {"rev-vdW-DF2": [10.1, 10.6, 11.0], "RPBE": [10.1, 10.6, 11.0], "BEEF-vdW": [10.5, 11.0, 11.3], "r²SCAN+rVV10": [9.8, 10.4, 10.8], "range": [0.7, 0.6, 0.5]}}, "top_in_rev-vdW-DF2": {"depth_Å": 1.09, "height_over_the_clean_face's_outermost_atoms_Å": -0.92, "nearest_neighbours_Å": {"Pd": [1.96, 2.06, 2.06]}, "bader_charge_e": -0.71, "largest_move_of_a_film_atom_Å": 0.94, "strain_energy_of_the_film_without_its_guests_on_the_structures_mesh_eV": 1.14, "wavenumbers_cm-1": "319 477", "it_and_its_neighbours_Å": "O 0.00 0.00 -0.92; Pd 0.68 0.38 0.88; Pd -1.05 1.08 -2.31; Pd 0.42 -1.46 -2.31"}, "minima_on_its_two_sides_in_rev-vdW-DF2": {"outer": {"is": "on the face", "depth_Å": -1.46, "eV_against_the_top_on_the_structures_mesh": -2.31}, "inner": {"is": "shallow", "depth_Å": 1.68, "eV_against_the_top_on_the_structures_mesh": -0.25}}}, "from the shallow state to the deep state": {"route": "PET-MAD's route has 4 saddles, of which DFT tried the highest 3.", "inward": {"no_single_barrier_or_rate": "In rev-vdW-DF2 on the structures' mesh, the route passes a minimum 2.06 eV under this state, at a depth of -1.5 Å, from which it has to climb 3.17 eV. That minimum would hold the atom, and the top's height wouldn't give the time that this way takes.", "top_over_this_state_eV": {"rev-vdW-DF2": 1.11, "RPBE": 0.94, "BEEF-vdW": 0.95, "r²SCAN+rVV10": 1.11, "range": "0.17 eV, 17% of their mean size"}}, "outward": {"no_single_barrier_or_rate": "In rev-vdW-DF2 on the structures' mesh, the route passes a minimum 2.22 eV under this state, at a depth of -1.5 Å, from which it has to climb 2.31 eV. That minimum would hold the atom, and the top's height wouldn't give the time that this way takes.", "top_over_this_state_eV": {"rev-vdW-DF2": 1.02, "RPBE": 0.9, "BEEF-vdW": 0.86, "r²SCAN+rVV10": 1.06, "range": "0.20 eV, 21% of their mean size"}}, "top_in_rev-vdW-DF2": {"depth_Å": 1.77, "height_over_the_clean_face's_outermost_atoms_Å": -2.02, "nearest_neighbours_Å": {"Pd": [1.9, 1.9, 1.9]}, "bader_charge_e": -0.71, "largest_move_of_a_film_atom_Å": 0.3, "strain_energy_of_the_film_without_its_guests_on_the_structures_mesh_eV": 1.27, "wavenumbers_cm-1": "615 616", "it_and_its_neighbours_Å": "O 0.00 0.00 -2.02; Pd 1.63 -0.94 -2.23; Pd -1.64 -0.94 -2.23; Pd 0.00 1.89 -2.22"}, "minima_on_its_two_sides_in_rev-vdW-DF2": {"outer": {"is": "on the face", "depth_Å": -1.47, "eV_against_the_top_on_the_structures_mesh": -3.17}, "inner": {"is": "deep", "depth_Å": 2.6, "eV_against_the_top_on_the_structures_mesh": -0.94}}}}, "run_times": ["rev-vdW-DF2 single points on a crystal at several volumes in VASP (1 atoms): 374 s on 16 vCPUs (AMD EPYC).", "RPBE single points on a crystal at several volumes in VASP (1 atoms): 25 s on 16 vCPUs (AMD EPYC).", "BEEF-vdW single points on a crystal at several volumes in VASP (1 atoms): 225 s on 16 vCPUs (Intel Xeon).", "r²SCAN+rVV10 single points on a crystal at several volumes in VASP (1 atoms): 84 s on 16 vCPUs (AMD EPYC).", "a search with the learned potential PET-MAD, 6 runs (54 to 55 atoms): 21 to 760 s each on 16 vCPUs (AMD EPYC, Intel Xeon).", "rev-vdW-DF2 relaxation of a slab in VASP, with the learned potential PET-MAD choosing the steps, 10 runs (54 to 55 atoms): 417 to 2,987 s each on 16 vCPUs (AMD EPYC).", "rev-vdW-DF2 single point on a slab in VASP, with Bader's charges by critic2, 7 runs (54 to 55 atoms): 507 to 766 s each on 16 vCPUs (AMD EPYC, Intel Xeon).", "RPBE, BEEF-vdW and r²SCAN+rVV10 single points on a slab in VASP, 6 runs (54 to 55 atoms): 1,892 to 3,923 s each on 16 vCPUs (AMD EPYC, Intel Xeon).", "rev-vdW-DF2 test for spin in VASP (54 atoms): 1,573 s on 16 vCPUs (AMD EPYC).", "rev-vdW-DF2 test for spin, force constants of a guest, and single point without it in VASP, 5 runs (55 atoms): 3,140 to 3,754 s each on 16 vCPUs (AMD EPYC).", "rev-vdW-DF2 search for a saddle in VASP, with the learned potential PET-MAD choosing the steps, 4 runs (55 atoms): 1,379 to 3,009 s each on 16 vCPUs (AMD EPYC, Intel Xeon).", "rev-vdW-DF2 relaxations from a saddle's two sides in VASP, with the learned potential PET-MAD choosing the steps, 2 runs (55 atoms): 3,834 to 3,958 s each on 16 vCPUs (AMD EPYC).", "rev-vdW-DF2 relaxation of a molecule, and its single points in four functionals, in VASP, 2 runs (2 to 3 atoms): 132 to 209 s each on 16 vCPUs (AMD EPYC)."]}